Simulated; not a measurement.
{"formula": "MnRhPdGe", "space_group": "I-4m2", "property": "relaxed structure and formation energy", "method": {"name": "r²SCAN", "program": "dft", "known_error": "On magnetic metals in our tests, it missed measured formation enthalpies by 0.08 eV per atom and volumes by 2% on average. Its competing phases and elements may have used any of our builds. Put on one zero, their energies agreed within 0.13 meV per atom in nine of ten, but about one magnetic run in fifty ended in another state."}, "notes": ["A learned potential took the relaxation's first steps, and DFT finished it. No distortion of lower symmetry was looked for, except any that an order of spins or orbitals brings, so the crystal may be unstable against one.", "The hull is built from a list of measured and predicted phases of these elements, in the same method. Most of those were relaxed by a learned potential and then loosely by DFT, which in a few left the potential's cell as it was.", "In our tests the cohesive energies of 22 transition metals missed by 0.4 eV per atom on average, and a compound carries its elements' errors in proportion.", "The states at the Fermi level are averaged over about 0.1 eV.", "Our list of phases has no other structure of this formula, so none was compared.", "r²SCAN can give a metal moments that are too large, or that the real one lacks, and can choose the wrong order."], "caution": "Some of these results are doubtful; see the notes after them.", "values": {"formation_energy_eV_per_atom": -0.458, "energy_above_hull_meV_per_atom": 95, "cohesive_energy_eV_per_atom": 4.62, "band_gap_eV": 0.0, "states_at_fermi_level_per_eV_per_atom": 0.37, "unenhanced_sommerfeld_coefficient_mJ_per_K2_per_mol_of_atoms": 0.88, "density_g_per_cm3": 9.81, "volume_Å3_per_atom": 14.25, "magnetic_order": "antiferromagnetic", "kind_of_order_is_decided_in_this_method": true, "net_moment_μB_per_formula_unit": 0.0, "dimensions_of_bonding": 3, "is_polar": false, "nearest_neighbours_Å": {"Mn–Pd": 2.65, "Mn–Rh": 2.65, "Rh–Ge": 2.65}, "neighbours": {"Mn": "4 Rh at 2.65 Å, 4 Pd at 2.65 Å and 2 Ge at 2.87 Å", "Rh": "4 Mn at 2.65 Å, 4 Ge at 2.65 Å and 2 Pd at 2.87 Å", "Pd": "4 Mn at 2.65 Å, 4 Ge at 2.65 Å and 2 Rh at 2.87 Å", "Ge": "4 Rh at 2.65 Å, 4 Pd at 2.65 Å and 2 Mn at 2.87 Å"}, "lowest_mixture_of_other_formulas": [{"formula": "MnPd", "space_group": "P4/mmm", "share_of_atoms": 0.4, "formation_energy_eV_per_atom": -0.544, "structure_is_from": "the Materials Project"}, {"formula": "Rh3PdGe4", "space_group": "Pm", "share_of_atoms": 0.4, "formation_energy_eV_per_atom": -0.545, "structure_is_from": "OQMD"}, {"formula": "Rh2MnGe", "space_group": "Fm-3m", "share_of_atoms": 0.2, "formation_energy_eV_per_atom": -0.586, "structure_is_from": "the Materials Project"}], "energy_above_that_mixture_meV_per_atom": 95}, "structure": {"cell": {"a": 4.46, "c": 5.732}, "sites": [["Mn", "2a", 0, 0, 0], ["Rh", "2c", 0, 0.5, 0.25], ["Pd", "2d", 0, 0.5, 0.75], ["Ge", "2b", 0, 0, 0.5]], "relaxed_in": "r²SCAN", "before_relaxation": {"source": "a calculated one from the Alexandria database", "space_group": "F-43m", "cell": {"a": 6.146}, "sites": [["Mn", "4a", 0, 0, 0], ["Rh", "4c", 0.25, 0.25, 0.25], ["Pd", "4d", 0.75, 0.75, 0.75], ["Ge", "4b", 0.5, 0.5, 0.5]]}}, "notes_on_the_results": {"notes": ["The crystal's relaxation began in space group F-43m with 4 atoms in the primitive cell, and didn't keep that symmetry.", "The formation energy is relative to antiferromagnetic δ-Mn (lower in r²SCAN than its usual form), fcc Rh, fcc Pd (ferromagnetic in r²SCAN, unlike the real metal; the moments lower that metal by about 10 meV per Pd atom) and diamond Ge.", "Against the structure on which the magnetic orders were first compared, the lowest one's relaxation strains the crystal by up to 6.4%."]}, "run_times": {"relaxation_and_ground_state": ["The learned potential PET-OMat, first guess at the structure, which DFT may not use (4 atoms): 9 s on 4 vCPUs (Intel Xeon).", "r²SCAN single point, 6 runs (spin-polarised): from 6 s (4 atoms, 6×6×6 k-mesh) to 20 s (8 atoms, 512 k-points, light settings) on 4 vCPUs (AMD EPYC), summing to 61 s.", "r²SCAN single point, 6 runs (spin-polarised): from 10 s (16 atoms, 256 k-points, light settings) to 51 s (16 atoms, 1,024 k-points) on 16 vCPUs (AMD EPYC), summing to 2.5 min.", "r²SCAN relaxation (4 atoms, 9×9×9 k-mesh, spin-polarised, 5 steps): 11 s on 4 vCPUs (AMD EPYC).", "r²SCAN relaxation, 5 runs (spin-polarised): from 12 s (4 atoms, 15×15×15 k-mesh, 5 steps) to 99 s (16 atoms, 1,024 k-points, 7 steps) on 16 vCPUs, summing to 2.7 min.", "r²SCAN single point with band energies (16 atoms, 1,024 k-points, bands at 112 k-points, spin-polarised): 72 s on 16 vCPUs (AMD EPYC).", "Together these used 1.8 vCPU-hours."]}}